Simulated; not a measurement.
{"material": "amorphous Sm₀.₆Al₀.₄O₁.₅ on 4H-SiC", "family": "amorphous insulators on GaN and silicon carbide", "design": {"channel": "4H-SiC", "host": "Sm", "guest": "Al", "share": 0.4, "nitrogen": 0}, "what": "one periodic stack of amorphous Sm₀.₆Al₀.₄O₁.₅ and 4H-SiC(0001), with two interfaces", "formula": "Al16Sm24C120H24O72Si120", "method": "Quenched from the melt with the learned potential PET-MAD, and partly relaxed in r²SCAN (our DFT code) with the channel's inner planes held. The barriers use this stack's line-up, HSE06 edges for the channel, and dielectric-dependent PBE0 edges for the vibrating glass. The channel is two mirrored halves, whose backs are capped with hydrogen and face each other across a gap.", "check_against_measurements": {"summary": "Barriers for holes were compared with 18 photoemission values from three groups, mostly of simple oxides on GaN. A change of insulator within one group's values was 0.63 eV off, against 1.03 eV for predicting no change, but among the metal oxides alone it was hardly better than predicting no change. Barriers for electrons failed the same check (1.6 eV off, no better than no change), and oxynitrides, the interface's own dipole and the other properties are unchecked.", "properties": {"barrier for holes": {"bar": "missed, with an error in a change of 0.63 eV, where 0.5 was allowed and predicting no change gives 1.03", "least_change_taken_as_resolved": "0.65 eV"}}, "failed": {"barrier for electrons": "an error in a change of 1.63 eV, against a bar of 0.50 and 1.60 for predicting no change"}}, "known_limit": "Against 12 measured cases on GaN and SiC, ten of this method's conduction edges were within about 0.8 eV, as often high as low. MgO's was about 3 eV too low, and that of an oxide of Al and Ti 1.5 eV too high. So a change in the barrier for electrons between insulators was no better than predicting none. Where our DFT code holds a lanthanide's 4f shell in the core, it uses pslibrary's PAW files with an added f projector. That projector was set by agreement with VASP, so a repeat in VASP isn't wholly independent.", "caveats": ["The learned potential treated Sm as Y. DFT has Sm with its 4f shell in the core, so the edges leave out any 4f levels.", "By our own rule, a cell is partly crystallised if its cations' strongest Bragg peak is over half a perfect crystal's. Glassy ones have 0.15 to 0.4 of it, and some lie between.", "The hybrid's gaps of these glasses can miss those of real films by about 2 eV either way. Silica's is 9.9 eV against a measured 8.9 (Afanas'ev and Stesmans, 2000), and MgO's barriers on GaN are 2.3 eV for holes and 0.1 for electrons, against a measured 1.2 and 2.8 (Supardan and colleagues, 2019)."], "quench_ps": 13.8, "partly_crystallised": false, "strongest_bragg_peak_of_the_cations": 0.271, "barriers_ev": {"electrons": 0.717, "holes": 2.168}, "r2scan_gap_at_one_k_point_ev": 2.893, "largest_force_left_ev_angstrom": 0.043, "structure_from_learned_potential": {"lattice_angstrom": [[9.228, 5.328, 0.0], [-9.228, 5.328, 0.0], [0.0, 0.0, 44.488]], "sites_fractional": [["Si", 0.0007, 0.5073, 0.6156], ["Si", 0.1702, 0.8383, 0.6165], ["Si", 0.003, 0.0042, 0.6164], ["Si", 0.1717, 0.3327, 0.6146], ["Si", 0.3244, 0.6607, 0.6165], ["Si", 0.3324, 0.1687, 0.6149], ["Si", 0.502, 0.5087, 0.6149], ["Si", 0.6725, 0.8394, 0.6173], ["Si", 0.5006, 0.0017, 0.6197], ["Si", 0.6631, 0.3344, 0.6181], ["Si", 0.835, 0.673, 0.6169], ["Si", 0.8421, 0.1753, 0.6166], ["C", 0.1663, 0.6715, 0.6014], ["C", 0.3367, 0.0024, 0.6028], ["C", 0.1666, 0.166, 0.6004], ["C", 0.3337, 0.5018, 0.6009], ["C", 0.4993, 0.8329, 0.6048], ["C", 0.5003, 0.3376, 0.6023], ["C", 0.6715, 0.6735, 0.602], ["C", 0.8364, 0.0048, 0.6025], ["C", 0.6679, 0.1686, 0.6038], ["C", 0.8307, 0.5028, 0.6033], ["C", 0.002, 0.8361, 0.6025], ["C", 0.0063, 0.3417, 0.6021], ["Si", 0.1667, 0.6675, 0.5592], ["Si", 0.3342, 0.0, 0.5598], ["Si", 0.1663, 0.1663, 0.5587], ["Si", 0.3332, 0.5002, 0.559], ["Si", 0.5, 0.8336, 0.5606], ["Si", 0.5002, 0.334, 0.5596], ["Si", 0.668, 0.6681, 0.5594], ["Si", 0.8336, 0.0007, 0.5598], ["Si", 0.6663, 0.1666, 0.5605], ["Si", 0.8324, 0.5004, 0.5599], ["Si", 0.0002, 0.8336, 0.5596], ["Si", 0.0011, 0.335, 0.5595], ["C", 0.1667, 0.5, 0.5454], ["C", 0.3333, 0.8333, 0.5454], ["C", 0.1667, 1.0, 0.5454], ["C", 0.3333, 0.3333, 0.5454], ["C", 0.5, 0.6667, 0.5454], ["C", 0.5, 0.1667, 0.5454], ["C", 0.6667, 0.5, 0.5454], ["C", 0.8333, 0.8333, 0.5454], ["C", 0.6667, 1.0, 0.5454], ["C", 0.8333, 0.3333, 0.5454], ["C", 0.0, 0.6667, 0.5454], ["C", 0.0, 0.1667, 0.5454], ["Si", 0.1667, 0.5, 0.5028], ["Si", 0.3333, 0.8333, 0.5028], ["Si", 0.1667, 1.0, 0.5028], ["Si", 0.3333, 0.3333, 0.5028], ["Si", 0.5, 0.6667, 0.5028], ["Si", 0.5, 0.1667, 0.5028], ["Si", 0.6667, 0.5, 0.5028], ["Si", 0.8333, 0.8333, 0.5028], ["Si", 0.6667, 1.0, 0.5028], ["Si", 0.8333, 0.3333, 0.5028], ["Si", 0.0, 0.6667, 0.5028], ["Si", 0.0, 0.1667, 0.5028], ["C", 0.1667, 0.6667, 0.4886], ["C", 0.3333, 0.0, 0.4886], ["C", 0.1667, 0.1667, 0.4886], ["C", 0.3333, 0.5, 0.4886], ["C", 0.5, 0.8333, 0.4886], ["C", 0.5, 0.3333, 0.4886], ["C", 0.6667, 0.6667, 0.4886], ["C", 0.8333, 0.0, 0.4886], ["C", 0.6667, 0.1667, 0.4886], ["C", 0.8333, 0.5, 0.4886], ["C", 0.0, 0.8333, 0.4886], ["C", 0.0, 0.3333, 0.4886], ["Si", 0.1667, 0.6667, 0.4462], ["Si", 0.3333, 0.0, 0.4462], ["Si", 0.1667, 0.1667, 0.4462], ["Si", 0.3333, 0.5, 0.4462], ["Si", 0.5, 0.8333, 0.4462], ["Si", 0.5, 0.3333, 0.4462], ["Si", 0.6667, 0.6667, 0.4462], ["Si", 0.8333, 0.0, 0.4462], ["Si", 0.6667, 0.1667, 0.4462], ["Si", 0.8333, 0.5, 0.4462], ["Si", 0.0, 0.8333, 0.4462], ["Si", 0.0, 0.3333, 0.4462], ["C", 1.0, 0.5, 0.4322], ["C", 0.1667, 0.8333, 0.4322], ["C", 0.0, 0.0, 0.4322], ["C", 0.1667, 0.3333, 0.4322], ["C", 0.3333, 0.6667, 0.4322], ["C", 0.3333, 0.1667, 0.4322], ["C", 0.5, 0.5, 0.4322], ["C", 0.6667, 0.8333, 0.4322], ["C", 0.5, 1.0, 0.4322], ["C", 0.6667, 0.3333, 0.4322], ["C", 0.8333, 0.6667, 0.4322], ["C", 0.8333, 0.1667, 0.4322], ["Si", 1.0, 0.5, 0.3896], ["Si", 0.1667, 0.8333, 0.3896], ["Si", 0.0, 0.0, 0.3896], ["Si", 0.1667, 0.3333, 0.3896], ["Si", 0.3333, 0.6667, 0.3896], ["Si", 0.3333, 0.1667, 0.3896], ["Si", 0.5, 0.5, 0.3896], ["Si", 0.6667, 0.8333, 0.3896], ["Si", 0.5, 1.0, 0.3896], ["Si", 0.6667, 0.3333, 0.3896], ["Si", 0.8333, 0.6667, 0.3896], ["Si", 0.8333, 0.1667, 0.3896], ["C", 0.1667, 0.6667, 0.3754], ["C", 0.3333, 0.0, 0.3754], ["C", 0.1667, 0.1667, 0.3754], ["C", 0.3333, 0.5, 0.3754], ["C", 0.5, 0.8333, 0.3754], ["C", 0.5, 0.3333, 0.3754], ["C", 0.6667, 0.6667, 0.3754], ["C", 0.8333, 0.0, 0.3754], ["C", 0.6667, 0.1667, 0.3754], ["C", 0.8333, 0.5, 0.3754], ["C", 0.0, 0.8333, 0.3754], ["C", 0.0, 0.3333, 0.3754], ["H", 0.1667, 0.6667, 0.3514], ["H", 0.3333, 0.0, 0.3514], ["H", 0.1667, 0.1667, 0.3514], ["H", 0.3333, 0.5, 0.3514], ["H", 0.5, 0.8333, 0.3514], ["H", 0.5, 0.3333, 0.3514], ["H", 0.6667, 0.6667, 0.3514], ["H", 0.8333, 0.0, 0.3514], ["H", 0.6667, 0.1667, 0.3514], ["H", 0.8333, 0.5, 0.3514], ["H", 0.0, 0.8333, 0.3514], ["H", 0.0, 0.3333, 0.3514], ["Si", 0.998, 0.502, 0.9987], ["Si", 0.1657, 0.8322, 0.0005], ["Si", 0.9972, 0.9972, 0.0001], ["Si", 0.1626, 0.3311, 0.9993], ["Si", 0.3343, 0.6678, 1.0], ["Si", 0.3326, 0.1619, 0.9995], ["Si", 0.4992, 0.5012, 0.001], ["Si", 0.6659, 0.8325, 0.0017], ["Si", 0.5011, 0.0028, 0.9996], ["Si", 0.6692, 0.339, 0.9984], ["Si", 0.8303, 0.672, 0.001], ["Si", 0.8382, 0.1688, 0.9993], ["C", 0.1663, 0.6656, 0.0136], ["C", 0.334, 0.9993, 0.0146], ["C", 0.1661, 0.1654, 0.0128], ["C", 0.3301, 0.4983, 0.0138], ["C", 0.4997, 0.8355, 0.0138], ["C", 0.4989, 0.3321, 0.0129], ["C", 0.6636, 0.6662, 0.0158], ["C", 0.8331, 0.0007, 0.0143], ["C", 0.6695, 0.1699, 0.0124], ["C", 0.8331, 0.5039, 0.0134], ["C", 0.0001, 0.8344, 0.0145], ["C", 0.0, 0.3358, 0.0138], ["Si", 0.1665, 0.6661, 0.0564], ["Si", 0.3336, 1.0, 0.0568], ["Si", 0.1666, 0.1664, 0.0562], ["Si", 0.3323, 0.4995, 0.0565], ["Si", 0.4996, 0.8338, 0.0567], ["Si", 0.5, 0.3329, 0.0562], ["Si", 0.6661, 0.6664, 0.0574], ["Si", 0.8334, 0.0003, 0.0568], ["Si", 0.6673, 0.1674, 0.056], ["Si", 0.8333, 0.5005, 0.0563], ["Si", 0.0001, 0.8337, 0.0568], ["Si", 0.0001, 0.334, 0.0564], ["C", 0.1667, 0.5, 0.0706], ["C", 0.3333, 0.8333, 0.0706], ["C", 0.1667, 1.0, 0.0706], ["C", 0.3333, 0.3333, 0.0706], ["C", 0.5, 0.6667, 0.0706], ["C", 0.5, 0.1667, 0.0706], ["C", 0.6667, 0.5, 0.0706], ["C", 0.8333, 0.8333, 0.0706], ["C", 0.6667, 1.0, 0.0706], ["C", 0.8333, 0.3333, 0.0706], ["C", 0.0, 0.6667, 0.0706], ["C", 0.0, 0.1667, 0.0706], ["Si", 0.1667, 0.5, 0.1132], ["Si", 0.3333, 0.8333, 0.1132], ["Si", 0.1667, 1.0, 0.1132], ["Si", 0.3333, 0.3333, 0.1132], ["Si", 0.5, 0.6667, 0.1132], ["Si", 0.5, 0.1667, 0.1132], ["Si", 0.6667, 0.5, 0.1132], ["Si", 0.8333, 0.8333, 0.1132], ["Si", 0.6667, 1.0, 0.1132], ["Si", 0.8333, 0.3333, 0.1132], ["Si", 0.0, 0.6667, 0.1132], ["Si", 0.0, 0.1667, 0.1132], ["C", 0.1667, 0.6667, 0.1274], ["C", 0.3333, 0.0, 0.1274], ["C", 0.1667, 0.1667, 0.1274], ["C", 0.3333, 0.5, 0.1274], ["C", 0.5, 0.8333, 0.1274], ["C", 0.5, 0.3333, 0.1274], ["C", 0.6667, 0.6667, 0.1274], ["C", 0.8333, 0.0, 0.1274], ["C", 0.6667, 0.1667, 0.1274], ["C", 0.8333, 0.5, 0.1274], ["C", 0.0, 0.8333, 0.1274], ["C", 0.0, 0.3333, 0.1274], ["Si", 0.1667, 0.6667, 0.1698], ["Si", 0.3333, 0.0, 0.1698], ["Si", 0.1667, 0.1667, 0.1698], ["Si", 0.3333, 0.5, 0.1698], ["Si", 0.5, 0.8333, 0.1698], ["Si", 0.5, 0.3333, 0.1698], ["Si", 0.6667, 0.6667, 0.1698], ["Si", 0.8333, 0.0, 0.1698], ["Si", 0.6667, 0.1667, 0.1698], ["Si", 0.8333, 0.5, 0.1698], ["Si", 0.0, 0.8333, 0.1698], ["Si", 0.0, 0.3333, 0.1698], ["C", 1.0, 0.5, 0.1838], ["C", 0.1667, 0.8333, 0.1838], ["C", 0.0, 0.0, 0.1838], ["C", 0.1667, 0.3333, 0.1838], ["C", 0.3333, 0.6667, 0.1838], ["C", 0.3333, 0.1667, 0.1838], ["C", 0.5, 0.5, 0.1838], ["C", 0.6667, 0.8333, 0.1838], ["C", 0.5, 1.0, 0.1838], ["C", 0.6667, 0.3333, 0.1838], ["C", 0.8333, 0.6667, 0.1838], ["C", 0.8333, 0.1667, 0.1838], ["Si", 1.0, 0.5, 0.2264], ["Si", 0.1667, 0.8333, 0.2264], ["Si", 0.0, 0.0, 0.2264], ["Si", 0.1667, 0.3333, 0.2264], ["Si", 0.3333, 0.6667, 0.2264], ["Si", 0.3333, 0.1667, 0.2264], ["Si", 0.5, 0.5, 0.2264], ["Si", 0.6667, 0.8333, 0.2264], ["Si", 0.5, 1.0, 0.2264], ["Si", 0.6667, 0.3333, 0.2264], ["Si", 0.8333, 0.6667, 0.2264], ["Si", 0.8333, 0.1667, 0.2264], ["C", 0.1667, 0.6667, 0.2406], ["C", 0.3333, 0.0, 0.2406], ["C", 0.1667, 0.1667, 0.2406], ["C", 0.3333, 0.5, 0.2406], ["C", 0.5, 0.8333, 0.2406], ["C", 0.5, 0.3333, 0.2406], ["C", 0.6667, 0.6667, 0.2406], ["C", 0.8333, 0.0, 0.2406], ["C", 0.6667, 0.1667, 0.2406], ["C", 0.8333, 0.5, 0.2406], ["C", 0.0, 0.8333, 0.2406], ["C", 0.0, 0.3333, 0.2406], ["H", 0.1667, 0.6667, 0.2646], ["H", 0.3333, 0.0, 0.2646], ["H", 0.1667, 0.1667, 0.2646], ["H", 0.3333, 0.5, 0.2646], ["H", 0.5, 0.8333, 0.2646], ["H", 0.5, 0.3333, 0.2646], ["H", 0.6667, 0.6667, 0.2646], ["H", 0.8333, 0.0, 0.2646], ["H", 0.6667, 0.1667, 0.2646], ["H", 0.8333, 0.5, 0.2646], ["H", 0.0, 0.8333, 0.2646], ["H", 0.0, 0.3333, 0.2646], ["O", 0.428, 0.4575, 0.7748], ["Sm", 0.6975, 0.1914, 0.9326], ["O", 0.4025, 0.9947, 0.8502], ["O", 0.7102, 0.309, 0.7643], ["O", 0.2296, 0.9088, 0.748], ["Sm", 0.9042, 0.8216, 0.8618], ["O", 0.397, 0.1976, 0.7651], ["O", 0.1745, 0.839, 0.9642], ["O", 0.5076, 0.5313, 0.6511], ["Sm", 0.9959, 0.8494, 0.7521], ["O", 0.8545, 0.1722, 0.9622], ["O", 0.0275, 0.6957, 0.7096], ["Sm", 0.3195, 0.9618, 0.6968], ["O", 0.1782, 0.3137, 0.6512], ["Al", 0.6693, 0.2146, 0.7984], ["O", 0.3951, 0.3659, 0.8599], ["O", 0.6141, 0.3175, 0.8203], ["Al", 0.962, 0.4465, 0.8764], ["Al", 0.3231, 0.9765, 0.9458], ["O", 0.2792, 0.1617, 0.7043], ["O", 0.7623, 0.0512, 0.7162], ["O", 0.0651, 0.2099, 0.7025], ["Sm", 0.2458, 0.3116, 0.742], ["O", 0.002, 0.5766, 0.7762], ["Al", 0.1556, 0.1544, 0.6738], ["O", 0.6108, 0.4939, 0.9068], ["O", 0.2485, 0.0657, 0.8101], ["Sm", 0.3988, 0.3285, 0.9276], ["O", 0.886, 0.7771, 0.9103], ["Sm", 0.027, 0.3932, 0.7983], ["O", 0.797, 0.3735, 0.8973], ["O", 0.9605, 0.0396, 0.8526], ["Sm", 0.8525, 0.4972, 0.7345], ["O", 0.7206, 0.5984, 0.8497], ["Al", 0.6999, 0.9307, 0.8911], ["O", 0.4983, 0.5111, 0.9642], ["O", 0.9789, 0.9916, 0.9627], ["Sm", 0.3802, 0.307, 0.8096], ["O", 0.3454, 0.473, 0.7054], ["O", 0.3093, 0.8955, 0.9095], ["O", 0.164, 0.832, 0.6544], ["Sm", 0.4772, 0.3633, 0.6815], ["O", 0.8926, 0.3676, 0.7045], ["Al", 0.8184, 0.8456, 0.939], ["O", 0.5183, 0.0425, 0.7883], ["Sm", 0.9147, 0.031, 0.803], ["O", 0.7925, 0.6397, 0.7627], ["Sm", 0.6189, 0.3694, 0.8686], ["Sm", 0.1379, 0.2424, 0.8665], ["Al", 0.5005, 0.6622, 0.9435], ["O", 0.1454, 0.2876, 0.8159], ["O", 0.3275, 0.706, 0.8628], ["O", 0.8239, 0.6949, 0.9649], ["Sm", 0.8451, 0.5887, 0.8081], ["O", 0.9296, 0.908, 0.709], ["O", 0.3938, 0.802, 0.7168], ["Al", 0.008, 0.6816, 0.6707], ["O", 0.3326, 0.1425, 0.9621], ["O", 0.6201, 0.767, 0.9131], ["Sm", 0.71, 0.1823, 0.684], ["O", 0.0111, 0.007, 0.6533], ["O", 0.8677, 0.1967, 0.6525], ["O", 0.6484, 0.3303, 0.6549], ["O", 0.6617, 0.8175, 0.9649], ["O", 0.9959, 0.5063, 0.9618], ["Al", 0.4529, 0.0279, 0.8872], ["Al", 0.9284, 0.0641, 0.723], ["O", 0.0286, 0.084, 0.7576], ["Sm", 0.0929, 0.4132, 0.6833], ["O", 0.3491, 0.667, 0.9628], ["O", 0.3186, 0.166, 0.6515], ["O", 0.8186, 0.1869, 0.8042], ["O", 0.1645, 0.1897, 0.9134], ["O", 0.3707, 0.5286, 0.916], ["Al", 0.7994, 0.8066, 0.6807], ["O", 0.7366, 0.8881, 0.7709], ["Al", 0.3325, 0.0162, 0.7795], ["O", 0.9471, 0.4754, 0.8385], ["Al", 0.0155, 0.1433, 0.9383], ["O", 0.949, 0.8292, 0.8088], ["O", 0.445, 0.7467, 0.7774], ["Sm", 0.4631, 0.8406, 0.8232], ["O", 0.1132, 0.8194, 0.8602], ["Sm", 0.5883, 0.9533, 0.7483], ["O", 0.291, 0.6298, 0.6524], ["O", 0.6169, 0.0345, 0.8946], ["Al", 0.2094, 0.7536, 0.8815], ["Al", 0.5501, 0.2545, 0.7428], ["O", 0.4965, 0.0022, 0.6569], ["O", 0.8526, 0.693, 0.6562], ["Sm", 0.1623, 0.5013, 0.9309], ["Sm", 0.2353, 0.6887, 0.7567], ["O", 0.1469, 0.4472, 0.7548], ["O", 0.1457, 0.316, 0.9618], ["O", 0.2625, 0.8308, 0.8023], ["O", 0.4949, 0.0115, 0.9619], ["Sm", 0.8426, 0.5684, 0.9285], ["O", 0.0638, 0.6056, 0.9003], ["O", 0.6785, 0.3509, 0.9614], ["O", 0.6555, 0.7059, 0.7068], ["O", 0.853, 0.0155, 0.9164], ["Sm", 0.5987, 0.6527, 0.7551], ["Sm", 0.4678, 0.6891, 0.6835], ["O", 0.5267, 0.1084, 0.72], ["O", 0.6526, 0.841, 0.8556], ["O", 0.0005, 0.5285, 0.6527], ["O", 0.0474, 0.3553, 0.8906], ["Sm", 0.5187, 0.6078, 0.8754], ["Al", 0.2275, 0.9208, 0.8313], ["O", 0.4868, 0.1871, 0.9056], ["O", 0.6133, 0.407, 0.7203], ["O", 0.6871, 0.8381, 0.6545]]}, "structure_after_r2scan": {"lattice_angstrom": [[9.228, 5.328, 0.0], [-9.228, 5.328, 0.0], [0.0, 0.0, 44.488]], "sites_fractional": [["Si", 0.9985, 0.5007, 0.6146], ["Si", 0.1673, 0.8342, 0.6152], ["Si", 0.0008, 0.9999, 0.6157], ["Si", 0.1704, 0.3303, 0.6149], ["Si", 0.3214, 0.6563, 0.6158], ["Si", 0.3302, 0.1644, 0.6149], ["Si", 0.4994, 0.5066, 0.614], ["Si", 0.6733, 0.8363, 0.616], ["Si", 0.4961, 0.9944, 0.6185], ["Si", 0.6619, 0.3321, 0.6177], ["Si", 0.8344, 0.6682, 0.6156], ["Si", 0.8418, 0.1711, 0.6158], ["C", 0.1639, 0.6676, 0.6008], ["C", 0.3345, 0.9992, 0.6022], ["C", 0.1652, 0.1636, 0.6005], ["C", 0.3309, 0.4982, 0.6003], ["C", 0.4981, 0.8282, 0.6042], ["C", 0.4982, 0.3346, 0.6023], ["C", 0.671, 0.6699, 0.6013], ["C", 0.8356, 0.0018, 0.6015], ["C", 0.666, 0.1648, 0.604], ["C", 0.8295, 0.4987, 0.6025], ["C", 0.0001, 0.8331, 0.6017], ["C", 0.0052, 0.3376, 0.6014], ["Si", 0.1663, 0.6668, 0.559], ["Si", 0.3338, 0.9996, 0.5596], ["Si", 0.1661, 0.166, 0.5589], ["Si", 0.3323, 0.4994, 0.5588], ["Si", 0.4997, 0.8324, 0.5604], ["Si", 0.4996, 0.3334, 0.5596], ["Si", 0.668, 0.6675, 0.5591], ["Si", 0.8337, 0.0002, 0.5594], ["Si", 0.666, 0.166, 0.5605], ["Si", 0.8321, 0.4996, 0.5596], ["Si", 0.9999, 0.8332, 0.5593], ["Si", 0.0014, 0.3344, 0.5592], ["C", 0.1667, 0.5, 0.5454], ["C", 0.3333, 0.8333, 0.5454], ["C", 0.1667, 1.0, 0.5454], ["C", 0.3333, 0.3333, 0.5454], ["C", 0.5, 0.6667, 0.5454], ["C", 0.5, 0.1667, 0.5454], ["C", 0.6667, 0.5, 0.5454], ["C", 0.8333, 0.8333, 0.5454], ["C", 0.6667, 1.0, 0.5454], ["C", 0.8333, 0.3333, 0.5454], ["C", 0.0, 0.6667, 0.5454], ["C", 0.0, 0.1667, 0.5454], ["Si", 0.1667, 0.5, 0.5028], ["Si", 0.3333, 0.8333, 0.5028], ["Si", 0.1667, 1.0, 0.5028], ["Si", 0.3333, 0.3333, 0.5028], ["Si", 0.5, 0.6667, 0.5028], ["Si", 0.5, 0.1667, 0.5028], ["Si", 0.6667, 0.5, 0.5028], ["Si", 0.8333, 0.8333, 0.5028], ["Si", 0.6667, 1.0, 0.5028], ["Si", 0.8333, 0.3333, 0.5028], ["Si", 0.0, 0.6667, 0.5028], ["Si", 0.0, 0.1667, 0.5028], ["C", 0.1667, 0.6667, 0.4886], ["C", 0.3333, 0.0, 0.4886], ["C", 0.1667, 0.1667, 0.4886], ["C", 0.3333, 0.5, 0.4886], ["C", 0.5, 0.8333, 0.4886], ["C", 0.5, 0.3333, 0.4886], ["C", 0.6667, 0.6667, 0.4886], ["C", 0.8333, 0.0, 0.4886], ["C", 0.6667, 0.1667, 0.4886], ["C", 0.8333, 0.5, 0.4886], ["C", 0.0, 0.8333, 0.4886], ["C", 0.0, 0.3333, 0.4886], ["Si", 0.1667, 0.6667, 0.4462], ["Si", 0.3333, 0.0, 0.4462], ["Si", 0.1667, 0.1667, 0.4462], ["Si", 0.3333, 0.5, 0.4462], ["Si", 0.5, 0.8333, 0.4462], ["Si", 0.5, 0.3333, 0.4462], ["Si", 0.6667, 0.6667, 0.4462], ["Si", 0.8333, 0.0, 0.4462], ["Si", 0.6667, 0.1667, 0.4462], ["Si", 0.8333, 0.5, 0.4462], ["Si", 0.0, 0.8333, 0.4462], ["Si", 0.0, 0.3333, 0.4462], ["C", 1.0, 0.5, 0.4322], ["C", 0.1667, 0.8333, 0.4322], ["C", 0.0, 0.0, 0.4322], ["C", 0.1667, 0.3333, 0.4322], ["C", 0.3333, 0.6667, 0.4322], ["C", 0.3333, 0.1667, 0.4322], ["C", 0.5, 0.5, 0.4322], ["C", 0.6667, 0.8333, 0.4322], ["C", 0.5, 1.0, 0.4322], ["C", 0.6667, 0.3333, 0.4322], ["C", 0.8333, 0.6667, 0.4322], ["C", 0.8333, 0.1667, 0.4322], ["Si", 1.0, 0.5, 0.3896], ["Si", 0.1667, 0.8333, 0.3896], ["Si", 0.0, 0.0, 0.3896], ["Si", 0.1667, 0.3333, 0.3896], ["Si", 0.3333, 0.6667, 0.3896], ["Si", 0.3333, 0.1667, 0.3896], ["Si", 0.5, 0.5, 0.3896], ["Si", 0.6667, 0.8333, 0.3896], ["Si", 0.5, 1.0, 0.3896], ["Si", 0.6667, 0.3333, 0.3896], ["Si", 0.8333, 0.6667, 0.3896], ["Si", 0.8333, 0.1667, 0.3896], ["C", 0.1667, 0.6667, 0.3754], ["C", 0.3333, 0.0, 0.3754], ["C", 0.1667, 0.1667, 0.3754], ["C", 0.3333, 0.5, 0.3754], ["C", 0.5, 0.8333, 0.3754], ["C", 0.5, 0.3333, 0.3754], ["C", 0.6667, 0.6667, 0.3754], ["C", 0.8333, 0.0, 0.3754], ["C", 0.6667, 0.1667, 0.3754], ["C", 0.8333, 0.5, 0.3754], ["C", 0.0, 0.8333, 0.3754], ["C", 0.0, 0.3333, 0.3754], ["H", 0.1667, 0.6667, 0.3514], ["H", 0.3333, 0.0, 0.3514], ["H", 0.1667, 0.1667, 0.3514], ["H", 0.3333, 0.5, 0.3514], ["H", 0.5, 0.8333, 0.3514], ["H", 0.5, 0.3333, 0.3514], ["H", 0.6667, 0.6667, 0.3514], ["H", 0.8333, 0.0, 0.3514], ["H", 0.6667, 0.1667, 0.3514], ["H", 0.8333, 0.5, 0.3514], ["H", 0.0, 0.8333, 0.3514], ["H", 0.0, 0.3333, 0.3514], ["Si", 0.997, 0.5018, 0.9997], ["Si", 0.1682, 0.8337, 0.9994], ["Si", 0.997, 0.9954, 0.0009], ["Si", 0.165, 0.3322, 0.0001], ["Si", 0.3359, 0.6681, 0.0003], ["Si", 0.3318, 0.1596, 0.0004], ["Si", 0.5009, 0.5024, 0.0011], ["Si", 0.6656, 0.832, 0.0018], ["Si", 0.4994, 0.9993, 0.0], ["Si", 0.6677, 0.3346, 0.9982], ["Si", 0.8302, 0.6712, 0.0015], ["Si", 0.8411, 0.1694, 0.0009], ["C", 0.1672, 0.6664, 0.0133], ["C", 0.3343, 0.998, 0.0151], ["C", 0.1656, 0.1647, 0.0134], ["C", 0.3318, 0.4988, 0.0141], ["C", 0.5002, 0.8345, 0.0144], ["C", 0.499, 0.3319, 0.0129], ["C", 0.6643, 0.6668, 0.0161], ["C", 0.833, 0.9993, 0.0148], ["C", 0.6694, 0.1672, 0.0126], ["C", 0.8311, 0.5018, 0.0137], ["C", 0.0017, 0.8332, 0.0145], ["C", 0.0021, 0.337, 0.0146], ["Si", 0.1667, 0.6665, 0.0561], ["Si", 0.3334, 0.9993, 0.0569], ["Si", 0.1664, 0.1662, 0.0564], ["Si", 0.3325, 0.4995, 0.0566], ["Si", 0.4998, 0.8336, 0.0568], ["Si", 0.5, 0.333, 0.0561], ["Si", 0.666, 0.6665, 0.0575], ["Si", 0.833, 0.9996, 0.057], ["Si", 0.6671, 0.1668, 0.056], ["Si", 0.8326, 0.5001, 0.0563], ["Si", 0.0007, 0.8334, 0.0567], ["Si", 0.0006, 0.3344, 0.0567], ["C", 0.1667, 0.5, 0.0706], ["C", 0.3333, 0.8333, 0.0706], ["C", 0.1667, 1.0, 0.0706], ["C", 0.3333, 0.3333, 0.0706], ["C", 0.5, 0.6667, 0.0706], ["C", 0.5, 0.1667, 0.0706], ["C", 0.6667, 0.5, 0.0706], ["C", 0.8333, 0.8333, 0.0706], ["C", 0.6667, 1.0, 0.0706], ["C", 0.8333, 0.3333, 0.0706], ["C", 0.0, 0.6667, 0.0706], ["C", 0.0, 0.1667, 0.0706], ["Si", 0.1667, 0.5, 0.1132], ["Si", 0.3333, 0.8333, 0.1132], ["Si", 0.1667, 1.0, 0.1132], ["Si", 0.3333, 0.3333, 0.1132], ["Si", 0.5, 0.6667, 0.1132], ["Si", 0.5, 0.1667, 0.1132], ["Si", 0.6667, 0.5, 0.1132], ["Si", 0.8333, 0.8333, 0.1132], ["Si", 0.6667, 1.0, 0.1132], ["Si", 0.8333, 0.3333, 0.1132], ["Si", 0.0, 0.6667, 0.1132], ["Si", 0.0, 0.1667, 0.1132], ["C", 0.1667, 0.6667, 0.1274], ["C", 0.3333, 0.0, 0.1274], ["C", 0.1667, 0.1667, 0.1274], ["C", 0.3333, 0.5, 0.1274], ["C", 0.5, 0.8333, 0.1274], ["C", 0.5, 0.3333, 0.1274], ["C", 0.6667, 0.6667, 0.1274], ["C", 0.8333, 0.0, 0.1274], ["C", 0.6667, 0.1667, 0.1274], ["C", 0.8333, 0.5, 0.1274], ["C", 0.0, 0.8333, 0.1274], ["C", 0.0, 0.3333, 0.1274], ["Si", 0.1667, 0.6667, 0.1698], ["Si", 0.3333, 0.0, 0.1698], ["Si", 0.1667, 0.1667, 0.1698], ["Si", 0.3333, 0.5, 0.1698], ["Si", 0.5, 0.8333, 0.1698], ["Si", 0.5, 0.3333, 0.1698], ["Si", 0.6667, 0.6667, 0.1698], ["Si", 0.8333, 0.0, 0.1698], ["Si", 0.6667, 0.1667, 0.1698], ["Si", 0.8333, 0.5, 0.1698], ["Si", 0.0, 0.8333, 0.1698], ["Si", 0.0, 0.3333, 0.1698], ["C", 1.0, 0.5, 0.1838], ["C", 0.1667, 0.8333, 0.1838], ["C", 0.0, 0.0, 0.1838], ["C", 0.1667, 0.3333, 0.1838], ["C", 0.3333, 0.6667, 0.1838], ["C", 0.3333, 0.1667, 0.1838], ["C", 0.5, 0.5, 0.1838], ["C", 0.6667, 0.8333, 0.1838], ["C", 0.5, 1.0, 0.1838], ["C", 0.6667, 0.3333, 0.1838], ["C", 0.8333, 0.6667, 0.1838], ["C", 0.8333, 0.1667, 0.1838], ["Si", 1.0, 0.5, 0.2264], ["Si", 0.1667, 0.8333, 0.2264], ["Si", 0.0, 0.0, 0.2264], ["Si", 0.1667, 0.3333, 0.2264], ["Si", 0.3333, 0.6667, 0.2264], ["Si", 0.3333, 0.1667, 0.2264], ["Si", 0.5, 0.5, 0.2264], ["Si", 0.6667, 0.8333, 0.2264], ["Si", 0.5, 1.0, 0.2264], ["Si", 0.6667, 0.3333, 0.2264], ["Si", 0.8333, 0.6667, 0.2264], ["Si", 0.8333, 0.1667, 0.2264], ["C", 0.1667, 0.6667, 0.2406], ["C", 0.3333, 0.0, 0.2406], ["C", 0.1667, 0.1667, 0.2406], ["C", 0.3333, 0.5, 0.2406], ["C", 0.5, 0.8333, 0.2406], ["C", 0.5, 0.3333, 0.2406], ["C", 0.6667, 0.6667, 0.2406], ["C", 0.8333, 0.0, 0.2406], ["C", 0.6667, 0.1667, 0.2406], ["C", 0.8333, 0.5, 0.2406], ["C", 0.0, 0.8333, 0.2406], ["C", 0.0, 0.3333, 0.2406], ["H", 0.1667, 0.6667, 0.2646], ["H", 0.3333, 0.0, 0.2646], ["H", 0.1667, 0.1667, 0.2646], ["H", 0.3333, 0.5, 0.2646], ["H", 0.5, 0.8333, 0.2646], ["H", 0.5, 0.3333, 0.2646], ["H", 0.6667, 0.6667, 0.2646], ["H", 0.8333, 0.0, 0.2646], ["H", 0.6667, 0.1667, 0.2646], ["H", 0.8333, 0.5, 0.2646], ["H", 0.0, 0.8333, 0.2646], ["H", 0.0, 0.3333, 0.2646], ["O", 0.3991, 0.4421, 0.7783], ["Sm", 0.6952, 0.1565, 0.9327], ["O", 0.395, 0.9906, 0.8502], ["O", 0.6976, 0.2982, 0.7663], ["O", 0.2091, 0.897, 0.747], ["Sm", 0.884, 0.782, 0.8628], ["O", 0.3773, 0.1811, 0.7654], ["O", 0.1828, 0.8448, 0.9631], ["O", 0.5016, 0.5341, 0.6496], ["Sm", 0.9722, 0.8387, 0.7578], ["O", 0.8694, 0.177, 0.9642], ["O", 0.0435, 0.6683, 0.7065], ["Sm", 0.3014, 0.954, 0.696], ["O", 0.1798, 0.3134, 0.6517], ["Al", 0.6379, 0.192, 0.7992], ["O", 0.3634, 0.331, 0.8633], ["O", 0.5875, 0.2992, 0.82], ["Al", 0.9383, 0.4204, 0.8765], ["Al", 0.3317, 0.9817, 0.9431], ["O", 0.2692, 0.159, 0.7037], ["O", 0.7444, 0.0137, 0.7121], ["O", 0.0517, 0.1942, 0.7013], ["Sm", 0.2308, 0.2902, 0.7422], ["O", 0.982, 0.5623, 0.7756], ["Al", 0.1489, 0.1498, 0.6726], ["O", 0.5936, 0.4659, 0.9074], ["O", 0.2148, 0.0351, 0.8089], ["Sm", 0.3799, 0.3195, 0.9308], ["O", 0.8834, 0.7734, 0.9121], ["Sm", 0.993, 0.36, 0.7951], ["O", 0.7758, 0.3431, 0.8975], ["O", 0.893, 0.0003, 0.8616], ["Sm", 0.8397, 0.4904, 0.7323], ["O", 0.6939, 0.5604, 0.8519], ["Al", 0.7214, 0.9303, 0.8856], ["O", 0.5032, 0.5173, 0.9643], ["O", 0.9764, 0.9879, 0.9638], ["Sm", 0.3483, 0.2812, 0.8118], ["O", 0.3505, 0.4821, 0.7082], ["O", 0.3019, 0.8494, 0.9095], ["O", 0.158, 0.8242, 0.6526], ["Sm", 0.4759, 0.3686, 0.6815], ["O", 0.8729, 0.3413, 0.7057], ["Al", 0.8172, 0.8458, 0.9398], ["O", 0.4908, 0.0269, 0.7873], ["Sm", 0.8737, 0.9994, 0.8066], ["O", 0.7692, 0.6218, 0.7632], ["Sm", 0.5833, 0.3203, 0.8707], ["Sm", 0.1043, 0.2107, 0.8699], ["Al", 0.5041, 0.6667, 0.9431], ["O", 0.1019, 0.2445, 0.8171], ["O", 0.3056, 0.6819, 0.8606], ["O", 0.8198, 0.6929, 0.9656], ["Sm", 0.8019, 0.5447, 0.8076], ["O", 0.9277, 0.8921, 0.7087], ["O", 0.3906, 0.8034, 0.7163], ["Al", 0.0091, 0.67, 0.6684], ["O", 0.3296, 0.1365, 0.9637], ["O", 0.6264, 0.7639, 0.911], ["Sm", 0.6978, 0.1606, 0.6812], ["O", 0.0071, 0.9988, 0.6527], ["O", 0.8713, 0.189, 0.6513], ["O", 0.6477, 0.3293, 0.6545], ["O", 0.6604, 0.8197, 0.9646], ["O", 0.9897, 0.5042, 0.9629], ["Al", 0.4409, 0.9861, 0.8874], ["Al", 0.9165, 0.0456, 0.7212], ["O", 0.0009, 0.0747, 0.7579], ["Sm", 0.0921, 0.4161, 0.6868], ["O", 0.3542, 0.6704, 0.9633], ["O", 0.3135, 0.1571, 0.6515], ["O", 0.7739, 0.1481, 0.8052], ["O", 0.146, 0.1707, 0.9163], ["O", 0.3695, 0.5311, 0.917], ["Al", 0.8041, 0.7991, 0.6786], ["O", 0.7231, 0.8624, 0.7695], ["Al", 0.3093, 0.9969, 0.7787], ["O", 0.9208, 0.4404, 0.8381], ["Al", 0.005, 0.1418, 0.9418], ["O", 0.9163, 0.804, 0.8106], ["O", 0.4313, 0.7302, 0.7755], ["Sm", 0.4549, 0.8228, 0.8219], ["O", 0.1079, 0.809, 0.8601], ["Sm", 0.5803, 0.9453, 0.7484], ["O", 0.2859, 0.6253, 0.6516], ["O", 0.617, 0.0182, 0.889], ["Al", 0.1898, 0.7278, 0.8804], ["Al", 0.5351, 0.2425, 0.7444], ["O", 0.4844, 0.9823, 0.6555], ["O", 0.8543, 0.6844, 0.6548], ["Sm", 0.1597, 0.5122, 0.9318], ["Sm", 0.217, 0.6744, 0.7546], ["O", 0.1171, 0.4256, 0.7503], ["O", 0.154, 0.3202, 0.9624], ["O", 0.2446, 0.814, 0.8013], ["O", 0.4924, 0.0005, 0.9625], ["Sm", 0.8227, 0.5474, 0.9298], ["O", 0.0352, 0.5864, 0.8977], ["O", 0.6741, 0.3354, 0.9614], ["O", 0.6568, 0.6772, 0.7015], ["O", 0.8398, 0.0192, 0.9196], ["Sm", 0.5681, 0.6207, 0.7506], ["Sm", 0.4765, 0.7064, 0.6811], ["O", 0.5199, 0.1083, 0.7195], ["O", 0.6335, 0.8134, 0.8512], ["O", 0.9935, 0.514, 0.6515], ["O", 0.0322, 0.3425, 0.893], ["Sm", 0.5008, 0.5893, 0.8743], ["Al", 0.2213, 0.906, 0.8313], ["O", 0.4485, 0.1245, 0.9115], ["O", 0.5876, 0.4021, 0.7253], ["O", 0.6957, 0.8399, 0.653]]}, "definitions": "The barrier for holes is the channel's valence edge less the insulator's, and that for electrons is the insulator's conduction edge less the channel's. By our own rule, the glass's valence edge passes over one filled level for every 20 anions, which in oxides usually puts it 0.2 to 0.7 eV under the highest, and with nitrogen can put it further. Its conduction edge passes over up to as many empty levels that are spread over fewer than ten atoms.", "run_times": ["r²SCAN and HSE06 on the channel's crystal in our DFT code (8 atoms): 8 s on 16 vCPUs (Intel Xeon).", "melt, quench and vibrations of the glass with PET-MAD, 6 runs (105 atoms): 971 to 1,984 s each on 4 vCPUs (AMD EPYC, Intel Xeon).", "r²SCAN relaxation of the glass in our DFT code, 6 runs (105 atoms): 151 to 386 s each on 16 vCPUs (Intel Xeon).", "levels of the glass in our DFT code, once with HSE06 and twice with dielectric-dependent PBE0, 6 runs (105 atoms): 282 to 460 s each on 16 vCPUs (Intel Xeon).", "melt and quench of the insulator on the channel with PET-MAD, 10 runs (280 atoms): 544 to 1,414 s each on 16 vCPUs (AMD EPYC, Intel Xeon).", "r²SCAN relaxation of the stack in our DFT code, 10 runs (376 atoms): 192 to 633 s each on 16 vCPUs (Intel Xeon)."]}